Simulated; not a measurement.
{"formula": "Y3Ni4Zn4", "space_group": "Immm", "property": "electric field gradients and quadrupole couplings", "method": {"name": "r²SCAN", "program": "our DFT code", "known_error": "In our tests on 74 crystals, 83 quadrupole couplings of various elements lay typically 10% from the measured ones, and within 25% four times in five, though small ones can be far off."}, "notes": ["The gradients are for atoms at rest. Vzz is the tensor's principal value of largest size. A coupling is the size of eQVzz/h, for the isotope's tabulated quadrupole moment Q (Stone, IAEA, INDC(NDS)-0833, 2021). A site's number counts its element's sites in the structure's order."], "caution": "Some of these results are doubtful; see the notes after them.", "values": {"sites": {"Y1": {"Vzz_1e21_V_per_m2": 2.97, "asymmetry": 0.77}, "Y2": {"Vzz_1e21_V_per_m2": -5.86, "asymmetry": 0.87}, "Ni1": {"Vzz_1e21_V_per_m2": 4.45, "asymmetry": 0.0, "isotope": "61Ni", "quadrupole_coupling_size_MHz": 17.4, "highest_NQR_line_MHz": 8.72}, "Ni2": {"Vzz_1e21_V_per_m2": 3.62, "asymmetry": 0.4, "isotope": "61Ni", "quadrupole_coupling_size_MHz": 14.2, "highest_NQR_line_MHz": 7.27}, "Zn": {"Vzz_1e21_V_per_m2": -3.33, "asymmetry": 0.17, "Vzz_axis": "at 37° to its shortest bond (to Ni)", "isotope": "67Zn", "quadrupole_coupling_size_MHz": 9.83, "highest_NQR_line_MHz": 2.93}}}, "structure": {"cell": {"a": 3.988, "b": 6.933, "c": 13.357}, "sites": [["Y", "2a", 0, 0, 0], ["Y", "4j", 0.5, 0, 0.3713], ["Ni", "4h", 0, 0.1717, 0.5], ["Ni", "4i", 0, 0, 0.2186], ["Zn", "8l", 0, 0.3108, 0.3302]], "relaxed_in": "r²SCAN", "starting_structure": "a calculated one from the Alexandria database"}, "ground_state": {"method": "r²SCAN", "program": "our DFT code", "energy_above_hull_meV_per_atom": 46, "magnetic_order": "none"}, "notes_on_the_results": {"notes": ["The gradient at Ni1 and Ni2 is less sure than the known error says. In our repeats of gradients over 0.3 × 10²¹ V/m² that passed our other checks, our DFT code's and VASP's sizes differed by over a quarter at 17 of 48 sites of Ni and 12 of 44 of Ir, against 4% of all others.", "At Y1, Y2, Ni1 and Ni2, a coarser mesh of k-points may change the gradient by up to a quarter, or by 0.04 × 10²¹ V/m² where it is small.", "Where the asymmetry is near 1, Vzz's sign and axis say little."]}, "run_times": {"this_property": ["Our DFT code, r²SCAN single point with electric field gradients, 2 runs (11 atoms): 12 s (540 k-points) and 21 s (1,024 k-points) on 16 vCPUs (AMD EPYC)."]}}